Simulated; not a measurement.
{"formula": "CeFe4P12", "space_group": "Im-3", "property": "the elastic constants, and the bulk, shear and Young's moduli", "method": {"name": "small strains, starting from the crystal as relaxed in vdW-DF2", "program": "VASP 6.6.1", "run_in": "vdW-DF2", "as_run": ["VASP strained the relaxed crystal, in vdW-DF2."], "in_general": "The cell is strained slightly along each independent direction, its atoms are relaxed, and the elastic constants are read from the stresses, in the ground state's own method and magnetic order. The moduli are Hill's means for a dense polycrystal at 0 K. They say how a perfect crystal gives at first, and nothing of when it yields or breaks. Our DFT code, VASP or ABINIT gives the forces and stresses, and our own scripts fit the constants to them. Outside our DFT code they also relax the atoms, and they correct VASP's stress for its cutoff."}, "notes": ["VASP strained the relaxed crystal, in vdW-DF2."], "values": {"bulk_modulus_in_GPa": 115, "shear_modulus_in_GPa": 107, "Young's_modulus_in_GPa": 245}, "structure": {"cell": {"a": 8.056}, "sites": [["Ce", "2a", 0, 0, 0], ["Fe", "8c", 0.25, 0.25, 0.25], ["P", "24g", 0, 0.1482, 0.3507]], "relaxed_in": "vdW-DF2", "starting_structure": "a calculated one from the Materials Project"}, "notes_on_the_results": {"notes": ["Elastic constants in GPa (atoms relaxed under strains of about 1%): C₁₁ = 264, C₁₂ = 40.1, C₄₄ = 104.", "A polycrystal, by Hill's mean: bulk modulus 115 GPa, shear modulus 107 GPa, Young's modulus 245 GPa, Poisson's ratio 0.14."]}, "run_times": {"this_calculation": ["The learned potential PET-OMat, finite-difference Hessian to precondition DFT's relaxation, 2 runs (17 atoms): 10 to 11 s each on 4 vCPUs (Intel Xeon).", "VASP, vdW-DF2 relaxation in a fixed cell for the elastic constants, 2 runs (17 atoms, 9×9×9 k-mesh, 3 steps): 72 to 84 min each on 32 vCPUs.", "Together these used 83 vCPU-hours."]}}